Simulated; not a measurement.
{"material": "amorphous SiO₂/largely crystalline HfO₂ with an oxide layer of 75% P and 25% Pr", "family": "dipole layers between amorphous silica and largely crystalline hafnia", "design": {"dopant": "P", "codopant": "Pr", "share": 25}, "added_cations_1e14_per_cm2": {"P": 5.44, "Pr": 1.81}, "method": "Learned potentials made this structure. NEP89 quenched the two films, and PET-MAD relaxed them, and then, with every mass set to 25 u, melted the middle of the stack at 5000 K, held it at 3200 K for 4.5 ps, cooled it to 1400 K in 9 ps and then to 100 K, and relaxed it. r²SCAN in our DFT code at 500 eV (PAW, Γ point, dipole correction) then relaxed it for up to 12 steps, towards 0.12 eV/Å. Atoms tagged 0 stayed where the potentials put them, and those tagged 2 moved as one body. The undoped stacks' and crystalline oxides' values were calculated beforehand in our DFT code, with the same PAW files. A threshold shift is the vacuum step of a blank, which is the same stack with a layer of HfO₂, less this stack's. The learned potential is poor for open 4f shells, so it melted La in place of Pr, and only the DFT relaxation tells the two apart. There Pr is trivalent, with its 4f electrons held in the core, so their levels are left out of the gap. In trials with P alone, no chain of bonds joined the silica to the hafnia in 3 of 16 cells. The shift of such a cell is that of two separate faces with the oxide between them, and not of a bonded gate stack.", "check_against_measurements": "This method missed its check: for six elements, differences between mean shifts were 0.32 V off, where 0.25 was allowed and predicting no change gives 0.44. That supports a large change's direction, and not its size. The other quantities are unchecked. No measured shift was compared for P. No measured shift was compared for Pr.", "limits": "There is no silicon channel, gate metal or fixed charge, and the layer was put at the interface by hand. The potentials have no explicit long-range electrostatics. PET-MAD's energies favour large dipoles more than r²SCAN's do, so it probably exaggerates differences between layers. The slab's free faces can set its gap. The melt's height is fixed by an assumed volume for each oxide, which the added thickness mostly repeats.", "note": "This is one small glass. Its step scatters from glass to glass by 0.6 to 1.2 V, depending on the layer, so only the mean of many is a prediction. A state's shares are as our DFT code divides it among the atoms, and another division would give other shares.", "caution": "Some of these results are doubtful; see the notes after them.", "zero_of_the_shifts": "The blank only adds HfO₂ to HfO₂, which should shift nothing, yet its vacuum step lies 0.26 ± 0.05 V from that of the stack with no layer, for an unknown cause. So the zero of these shifts is unsure by about that much, and those from the blank were mostly more negative than the measured ones.", "threshold_shift_of_all_cells_V": {"mean": -0.481, "standard_error": 0.098, "cells": 127, "mean_from_the_stack_with_no_layer": -0.208}, "r2SCAN": {"vacuum_step_hafnia_less_silica_eV": 0.781, "slab_gap_eV": 3.29, "highest_filled_state_shares": {"O": 0.96, "Si": 0.0, "Hf": 0.04, "P": 0.0, "Pr": 0.0}, "lowest_empty_state_shares": {"O": 0.62, "Si": 0.17, "Hf": 0.17, "P": 0.02, "Pr": 0.02}, "threshold_shift_V": -2.204, "largest_force_left_eV_per_angstrom": 0.102, "dopants": {"P": {"effective_coordination_number": 3.85, "oxygen_bond_angstrom": 1.535, "share_of_its_oxygens_on_Si": 0.19, "share_of_its_oxygens_on_Hf": 0.43}, "Pr": {"effective_coordination_number": 4.91, "oxygen_bond_angstrom": 2.387, "share_of_its_oxygens_on_Si": 0.18, "share_of_its_oxygens_on_Hf": 0.45}}, "Si_O_Si_bridges": 45, "oxygens_on_one_Si": 6, "O_O_bonds": 0}, "structure_from_the_learned_potentials": {"cell_angstrom": [10.5, 10.5, 30.0], "elements": "O O Si O O O O O O Si Si O Si Si Si O O O Si O O O Si O O O Si Si O O Si O O O Si O Si O O Si O O O O O Si O Si O Si Si O O Si Si Si O O O O O Si O O O O Si Si O O O O Hf Hf O Hf O O Hf O Hf O O Hf Hf O Hf O Hf O O O O O O Hf O O O O O Hf O Hf O O Hf Hf O O Hf O O O O O O O O O Hf O O O O Hf O O Hf Hf Hf O O Hf O Hf Hf O O O O O Hf O O O O O P O O P P O O O O O O P O Pr P Pr O O O O O P", "tags": "10000100011111010100010000011110100100011101110110011100100100010010101011121212111122212122221111112211112121212221212212112212111122222222112211111111111111111111111111", "positions_angstrom": [[5.145, 4.287, 10.072], [2.27, 1.735, 8.3], [4.449, 5.534, 6.102], [8.019, 7.15, 5.11], [8.524, 3.012, 6.334], [0.392, 4.667, 10.419], [5.318, 6.712, 5.361], [0.569, 9.319, 8.55], [6.514, 10.289, 7.6], [3.085, 0.82, 9.343], [4.387, 9.308, 12.59], [6.01, 8.59, 9.795], [1.052, 1.154, 11.503], [3.206, 1.418, 13.572], [6.81, 8.898, 8.417], [8.112, 2.383, 13.483], [5.598, 1.404, 5.737], [8.332, 9.064, 9.008], [6.651, 0.181, 6.002], [6.735, 7.722, 7.308], [9.37, 0.597, 7.753], [3.549, 10.21, 17.1], [8.494, 4.187, 7.447], [1.124, 5.967, 8.225], [9.398, 8.479, 6.801], [2.342, 7.92, 7.079], [1.857, 1.486, 6.712], [9.88, 3.451, 10.092], [4.445, 1.537, 9.793], [3.331, 8.189, 12.115], [7.474, 2.958, 12.115], [7.057, 4.287, 8.147], [4.116, 5.574, 12.21], [2.818, 5.676, 6.008], [5.484, 4.293, 8.492], [1.741, 6.412, 13.079], [4.62, 2.615, 6.235], [8.17, 0.663, 5.565], [8.886, 5.684, 7.031], [6.513, 7.921, 11.181], [3.706, 10.304, 13.668], [6.276, 6.358, 11.019], [1.88, 10.378, 6.48], [5.829, 8.386, 12.633], [0.229, 2.17, 10.582], [0.897, 6.054, 9.824], [4.791, 5.529, 7.698], [2.933, 6.646, 11.966], [4.935, 10.271, 11.441], [1.972, 9.331, 7.714], [1.638, 6.504, 6.759], [8.538, 3.474, 10.988], [10.09, 8.239, 12.74], [5.469, 5.048, 11.463], [9.27, 1.555, 6.43], [6.573, 7.714, 5.688], [10.261, 7.142, 10.434], [0.367, 1.914, 6.153], [4.869, 4.063, 5.502], [6.605, 1.814, 11.342], [4.868, 2.918, 7.836], [9.285, 6.987, 6.148], [3.149, 9.836, 8.706], [6.405, 4.169, 12.432], [9.59, 3.572, 8.475], [6.321, 9.27, 5.215], [5.069, 1.365, 11.27], [9.541, 9.507, 8.057], [2.266, 0.548, 10.692], [3.066, 2.214, 5.915], [2.296, 6.466, 10.505], [0.346, 6.641, 5.757], [3.177, 6.768, 19.361], [9.911, 6.987, 19.478], [1.903, 5.312, 18.844], [3.112, 0.701, 23.353], [6.65, 0.295, 21.236], [8.362, 9.792, 22.874], [4.917, 9.669, 20.883], [6.61, 7.387, 24.888], [10.237, 1.383, 18.21], [4.542, 0.378, 19.273], [5.002, 6.152, 19.03], [7.892, 9.985, 17.518], [10.111, 5.948, 23.364], [3.108, 4.574, 24.838], [8.365, 3.284, 24.461], [10.239, 4.4, 16.543], [4.863, 8.535, 24.458], [2.89, 5.896, 21.18], [1.363, 7.064, 23.072], [4.86, 1.819, 23.068], [4.862, 7.066, 23.07], [3.109, 9.824, 24.821], [8.187, 6.011, 19.314], [8.499, 9.955, 20.76], [1.668, 1.563, 12.933], [10.053, 8.434, 20.92], [8.328, 6.0, 15.743], [3.246, 8.491, 20.542], [10.11, 7.386, 24.887], [3.112, 5.947, 23.364], [2.986, 0.406, 21.257], [1.542, 4.505, 20.658], [8.499, 0.729, 19.095], [0.994, 2.747, 19.136], [6.611, 5.951, 23.361], [8.687, 0.948, 14.758], [10.115, 2.134, 24.881], [6.165, 8.22, 20.544], [8.362, 8.538, 24.459], [2.034, 8.493, 15.595], [8.367, 4.543, 22.881], [1.366, 1.818, 23.062], [1.357, 9.79, 22.874], [1.288, 8.155, 18.934], [6.614, 9.83, 24.83], [1.17, 1.143, 16.797], [4.867, 9.791, 22.875], [10.116, 4.576, 24.839], [2.778, 1.712, 19.713], [3.112, 2.131, 24.888], [9.991, 9.808, 17.357], [0.154, 6.35, 14.965], [4.857, 4.54, 22.882], [4.861, 3.283, 24.463], [10.416, 5.727, 20.95], [6.612, 4.577, 24.832], [1.469, 9.554, 17.318], [6.681, 7.148, 18.963], [1.335, 9.428, 20.777], [10.198, 0.447, 21.215], [8.36, 7.067, 23.07], [10.114, 0.699, 23.354], [6.612, 2.137, 24.884], [1.362, 8.534, 24.459], [6.612, 0.701, 23.356], [3.114, 7.384, 24.89], [10.111, 9.828, 24.829], [8.363, 1.818, 23.068], [1.372, 0.184, 19.146], [8.872, 1.538, 16.618], [1.364, 3.283, 24.46], [1.362, 4.539, 22.879], [4.443, 7.724, 14.995], [5.977, 0.581, 17.253], [6.719, 8.207, 17.2], [1.426, 4.223, 14.318], [3.209, 7.544, 15.851], [8.318, 8.672, 19.111], [3.275, 2.138, 14.965], [9.365, 7.197, 11.724], [9.742, 5.79, 16.271], [8.324, 10.118, 12.915], [2.623, 6.054, 15.425], [3.864, 2.091, 17.848], [7.719, 9.864, 15.446], [9.068, 5.962, 12.437], [10.074, 6.794, 17.362], [1.442, 5.694, 14.41], [3.008, 3.148, 20.885], [6.878, 7.716, 15.021], [9.786, 9.787, 12.88], [2.072, 3.256, 16.5], [8.132, 8.05, 11.325], [3.454, 7.46, 17.326], [0.01, 10.39, 11.666], [4.205, 2.079, 12.439], [10.364, 10.352, 14.184], [4.548, 0.667, 17.726]]}, "structure_after_r2SCAN": {"cell_angstrom": [10.5, 10.5, 30.0], "elements": "O O Si O O O O O O Si Si O Si Si Si O O O Si O O O Si O O O Si Si O O Si O O O Si O Si O O Si O O O O O Si O Si O Si Si O O Si Si Si O O O O O Si O O O O Si Si O O O O Hf Hf O Hf O O Hf O Hf O O Hf Hf O Hf O Hf O O O O O O Hf O O O O O Hf O Hf O O Hf Hf O O Hf O O O O O O O O O Hf O O O O Hf O O Hf Hf Hf O O Hf O Hf Hf O O O O O Hf O O O O O P O O P P O O O O O O P O Pr P Pr O O O O O P", "tags": "10000100011111010100010000011110100100011101110110011100100100010010101011121212111122212122221111112211112121212221212212112212111122222222112211111111111111111111111111", "positions_angstrom": [[5.116, 4.275, 10.055], [2.27, 1.735, 8.3], [4.449, 5.534, 6.102], [8.019, 7.15, 5.11], [8.524, 3.012, 6.334], [0.347, 4.683, 10.41], [5.318, 6.712, 5.361], [0.569, 9.319, 8.55], [6.514, 10.289, 7.6], [3.056, 0.81, 9.362], [4.346, 9.256, 12.59], [6.002, 8.575, 9.78], [1.022, 1.131, 11.523], [3.185, 1.362, 13.616], [6.81, 8.898, 8.417], [8.04, 2.326, 13.473], [5.598, 1.404, 5.737], [8.33, 9.071, 9.0], [6.651, 0.181, 6.002], [6.735, 7.722, 7.308], [9.37, 0.597, 7.753], [3.307, 10.086, 17.038], [8.494, 4.187, 7.447], [1.124, 5.967, 8.225], [9.398, 8.479, 6.801], [2.342, 7.92, 7.079], [1.857, 1.486, 6.712], [9.864, 3.442, 10.105], [4.404, 1.534, 9.82], [3.298, 8.126, 12.118], [7.44, 2.91, 12.103], [7.057, 4.287, 8.147], [4.087, 5.514, 12.222], [2.818, 5.676, 6.008], [5.484, 4.293, 8.492], [1.674, 6.295, 13.034], [4.62, 2.615, 6.235], [8.17, 0.663, 5.565], [8.886, 5.684, 7.031], [6.487, 7.897, 11.175], [3.696, 10.248, 13.681], [6.218, 6.341, 11.008], [1.88, 10.378, 6.48], [5.8, 8.351, 12.627], [0.247, 2.188, 10.601], [0.894, 6.053, 9.826], [4.791, 5.529, 7.698], [2.898, 6.581, 11.979], [4.873, 10.222, 11.427], [1.972, 9.331, 7.714], [1.638, 6.504, 6.759], [8.51, 3.423, 10.975], [10.032, 8.242, 12.701], [5.436, 5.017, 11.455], [9.27, 1.555, 6.43], [6.573, 7.714, 5.688], [10.283, 7.174, 10.404], [0.367, 1.914, 6.153], [4.869, 4.063, 5.502], [6.563, 1.78, 11.315], [4.868, 2.918, 7.836], [9.285, 6.987, 6.148], [3.149, 9.836, 8.706], [6.382, 4.135, 12.403], [9.59, 3.572, 8.475], [6.321, 9.27, 5.215], [5.032, 1.32, 11.292], [9.541, 9.507, 8.057], [2.206, 0.508, 10.675], [3.066, 2.214, 5.915], [2.311, 6.412, 10.489], [0.346, 6.641, 5.757], [2.976, 6.555, 19.269], [9.701, 6.762, 19.379], [1.717, 5.092, 18.727], [2.906, 0.45, 23.283], [6.439, 0.034, 21.156], [8.156, 9.542, 22.804], [4.704, 9.448, 20.817], [6.405, 7.137, 24.817], [10.022, 1.199, 18.236], [4.356, 0.191, 19.198], [4.782, 5.909, 18.847], [7.669, 9.814, 17.48], [9.906, 5.698, 23.294], [2.902, 4.324, 24.768], [8.159, 3.033, 24.39], [10.039, 4.195, 16.372], [4.657, 8.285, 24.388], [2.686, 5.682, 21.078], [1.157, 6.814, 23.002], [4.655, 1.569, 22.997], [4.656, 6.816, 22.999], [2.904, 9.574, 24.751], [7.98, 5.805, 19.187], [8.294, 9.725, 20.702], [1.66, 1.48, 12.949], [9.845, 8.199, 20.828], [8.168, 5.839, 15.568], [3.024, 8.28, 20.429], [9.904, 7.136, 24.817], [2.906, 5.697, 23.294], [2.781, 0.172, 21.179], [1.342, 4.294, 20.584], [8.262, 0.524, 19.05], [0.78, 2.572, 19.097], [6.405, 5.7, 23.291], [8.485, 0.838, 14.776], [9.91, 1.884, 24.811], [5.901, 7.959, 20.464], [8.156, 8.288, 24.389], [1.841, 8.356, 15.499], [8.161, 4.292, 22.811], [1.16, 1.568, 22.992], [1.152, 9.54, 22.804], [1.064, 7.955, 18.826], [6.408, 9.58, 24.76], [0.904, 1.03, 16.758], [4.661, 9.541, 22.805], [9.911, 4.326, 24.768], [2.586, 1.502, 19.674], [2.906, 1.88, 24.817], [9.76, 9.633, 17.289], [0.016, 6.168, 14.847], [4.652, 4.29, 22.812], [4.655, 3.033, 24.392], [10.209, 5.499, 20.836], [6.406, 4.327, 24.762], [1.236, 9.387, 17.26], [6.449, 6.925, 18.885], [1.122, 9.198, 20.712], [9.999, 0.216, 21.119], [8.155, 6.817, 23.0], [9.908, 0.449, 23.284], [6.406, 1.886, 24.813], [1.156, 8.284, 24.389], [6.406, 0.451, 23.286], [2.908, 7.134, 24.82], [9.905, 9.578, 24.759], [8.157, 1.568, 22.998], [1.154, -0.007, 19.079], [8.623, 1.378, 16.618], [1.159, 3.033, 24.39], [1.156, 4.289, 22.809], [4.249, 7.592, 14.911], [5.744, 0.446, 17.152], [6.467, 8.056, 17.161], [1.358, 4.068, 14.243], [3.019, 7.428, 15.786], [8.079, 8.472, 19.037], [3.24, 2.066, 15.007], [9.363, 7.184, 11.688], [9.567, 5.601, 16.124], [8.22, 10.088, 12.796], [2.469, 5.919, 15.394], [3.646, 1.945, 17.82], [7.536, 9.703, 15.366], [9.103, 5.916, 12.347], [9.892, 6.57, 17.241], [1.334, 5.536, 14.346], [2.795, 2.929, 20.839], [6.66, 7.564, 15.023], [9.681, 9.788, 12.842], [1.852, 3.11, 16.514], [8.105, 7.985, 11.264], [3.263, 7.362, 17.258], [-0.054, 10.399, 11.656], [4.187, 2.025, 12.475], [10.208, 10.326, 14.174], [4.326, 0.524, 17.663]]}, "notes_on_the_results": {"known_limit": "Where our DFT code holds a lanthanide's 4f shell in the core, it uses pslibrary's PAW files with an added f projector. That projector was set by agreement with VASP, so a repeat in VASP isn't wholly independent. "}, "run_times": ["melt and quench of 2 cells with the learned potential PET-MAD, 64 runs (170 atoms): 2,153 to 7,219 s each on 4 vCPUs (AMD EPYC, Intel Xeon).", "r²SCAN relaxation in our DFT code, 128 runs (170 atoms): 154 to 1,458 s each on 16 vCPUs (AMD EPYC, Intel Xeon).", "HSE06 single point in our DFT code, 4 runs (170 atoms): 589 to 889 s each on 16 vCPUs (AMD EPYC, Intel Xeon)."]}